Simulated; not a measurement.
{"material": "amorphous As₂₆Ge₂₀Se₅₄", "nominal_atomic_percent": {"As": 26.0, "Ge": 20.0, "Se": 54.0}, "how_its_cells_were_made": "A learned potential (a NEP) cooled 6 melts of about 100 atoms (starting temperature 1200 K) at 0.7 K/ps, under 0.3 GPa, and another, PET-MAD, annealed them. VASP, in r²SCAN+rVV10 without spin, then relaxed each glass's atoms and volume at 0 K. The melts were cooled under a load, which was chosen to bring six trial glasses near their measured densities. So fast a quench leaves more disorder than a real glass has, and the composition may really crystallise or unmix.", "cell": "Number 3 of 6. One cell's values scatter about the glass's.", "atoms_in_the_cell": {"As": 26, "Ge": 20, "Se": 54}, "structure": {"method": "A learned potential's quench, last relaxed in r²SCAN+rVV10 by our DFT code.", "cubic_cell_side_angstrom": 14.365, "positions_angstrom": {"As": [[13.3, 6.82, 6.15], [1.58, 7.97, 12.68], [9.79, 7.24, 2.59], [6.22, 7.66, 10.39], [3.62, 7.98, 8.18], [3.17, 13.46, 8.96], [7.69, 8.16, 8.44], [10.67, 2.12, 3.77], [8.7, 7.33, 13.68], [8.7, 1.42, 5.11], [4.97, 5.98, 8.96], [10.86, 13.1, 11.17], [2.75, 7.06, 0.32], [6.07, 3.18, 6.69], [2.37, 3.55, 13.76], [1.98, 3.84, 3.03], [6.7, 13.12, 1.97], [10.46, 0.7, 12.81], [8.11, 2.75, 14.15], [6.83, 5.5, 7.27], [10.49, 8.52, 0.55], [13.65, 9.37, 8.17], [9.01, 10.44, 1.19], [13.95, 6.46, 12.81], [0.63, 14.25, 9.34], [10.64, 13.03, 2.31]], "Ge": [[3.94, 0.4, 10.87], [1.02, 7.25, 3.42], [10.07, 10.76, 7.49], [2.23, 1.44, 12.34], [5.5, 9.82, 0.81], [5.68, 8.69, 7.07], [7.9, 1.6, 10.27], [10.88, 7.15, 6.56], [11.21, 4.45, 4.31], [13.41, 14.12, 3.93], [12.51, 7.83, 9.75], [1.56, 13.63, 6.35], [4.04, 5.57, 4.85], [1.26, 12.04, 3.04], [5.57, 4.14, 11.7], [13.6, 10.52, 11.74], [4.92, 11.18, 4.36], [9.24, 4.03, 12.35], [9.44, 14.22, 8.07], [4.1, 13.32, 14.03]], "Se": [[7.65, 4.88, 10.73], [3.69, 11.37, 0.93], [10.6, 11.95, 0.19], [4.92, 7.9, 13.95], [0.07, 4.13, 13.27], [3.79, 3.67, 6.25], [8.0, 0.7, 12.77], [5.38, 0.5, 0.94], [9.5, 5.49, 5.56], [6.15, 9.54, 3.08], [0.43, 5.41, 2.05], [0.34, 1.19, 7.4], [11.53, 14.35, 9.24], [0.72, 10.2, 9.87], [7.03, 3.08, 4.48], [1.4, 0.21, 3.96], [7.79, 6.52, 1.42], [12.53, 0.03, 1.7], [6.07, 10.89, 6.41], [9.32, 2.13, 7.35], [12.23, 11.31, 8.35], [13.23, 4.53, 5.55], [5.4, 2.21, 10.15], [12.16, 1.16, 5.4], [1.88, 2.16, 1.34], [10.89, 2.61, 11.38], [5.11, 12.96, 11.93], [3.8, 0.28, 7.03], [6.14, 6.79, 5.33], [9.47, 12.72, 6.24], [7.67, 13.64, 9.53], [13.5, 11.85, 4.46], [5.93, 3.66, 13.98], [0.5, 1.83, 10.8], [11.31, 5.44, 2.14], [4.39, 9.25, 10.05], [5.68, 13.43, 4.12], [10.63, 6.68, 8.87], [13.38, 8.26, 4.18], [2.29, 8.69, 2.06], [9.99, 9.2, 5.71], [13.92, 6.05, 10.43], [10.52, 5.84, 13.07], [8.48, 10.29, 9.21], [8.66, 0.21, 2.09], [1.81, 13.89, 13.74], [0.48, 9.88, 13.66], [4.15, 4.94, 2.59], [2.15, 6.84, 5.48], [13.06, 12.83, 12.14], [2.63, 10.9, 4.81], [3.71, 5.48, 11.66], [11.67, 9.15, 11.55], [7.37, 10.47, 13.81]]}}, "density": {"method": "The volume that VASP's r²SCAN+rVV10 gave after the learned potential's quench.", "known_error": "It was about 4% under the measured density in 32 chalcogenide glasses and films.", "g_per_cm3": 4.29}, "thermal_conductivity": {"method": "Calculated by the harmonic theory of Allen and Feldman, in r²SCAN+rVV10 without spin, by our plane-wave PAW DFT code. That relaxed the cell's atoms again at its volume, to 0.003 eV/Å, and found its force constants by perturbation theory, at 300 eV and Γ. They were interpolated to 4×4×4 wavevectors, with the long-ranged forces of the Born charges. A mode's diffusivity sums its couplings to the others by the heat flux, and we gave that sum's delta function a Gaussian's standard deviation of 0.41 meV, which is four spacings of the lower half of the modes. The modes have Bose–Einstein statistics, and the structure is frozen at every temperature. Anharmonicity, the long free paths of sound waves, any electrons' heat and a film's interfaces are left out.", "known_error": "It usually reads low, and it failed its check on changes. For about 35 chalcogenide glasses and films at room temperature, it gave a median of about 0.75 of the measured value, and 0.6 to 1.15 for eight in ten. Most bulk selenides read about 0.7, as did Ge₂Sb₂Te₅, the best-measured film, while one laboratory's films and two Te-rich glasses mostly read high. It followed the changes among bulk Ge–Ga–Se glasses, but among like tellurides it did worse than assuming none. Other temperatures are unchecked, and many such glasses soften or crystallise below 600 K.", "at_300_k_w_per_m_k": 0.157, "along_x_y_and_z_at_300_k_w_per_m_k": [0.148, 0.166, 0.156], "by_temperature_w_per_m_k": {"100 K": 0.139, "150 K": 0.149, "200 K": 0.153, "250 K": 0.155, "300 K": 0.157, "400 K": 0.158, "500 K": 0.159, "600 K": 0.159}}, "dielectric_response": {"method": "Perturbation theory in r²SCAN+rVV10 by our DFT code, on one shifted k-point, with the ions' part from the harmonic modes at Γ. One soft mode can dominate that part in a cell.", "known_error": "These weren't checked against measurements, and defect levels in a quenched cell's gap can inflate them. In 99 chalcogenide cells the electronic constant was a median 6% above that of a method in VASP, and the static one 9%. In this cell, the program warned that the k-points may be too few for this response.", "electronic_dielectric_constant": 7.57, "static_dielectric_constant": 10.1, "mean_born_charges_e": {"As": 0.9, "Ge": 2.26, "Se": -1.27}}, "run_times": ["r²SCAN+rVV10 relaxation, perturbation theory with a field and Allen–Feldman sums in our DFT code (100 atoms): 988 s on 16 vCPUs (AMD EPYC)."]}